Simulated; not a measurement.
{"formula": "La3TaN4", "space_group": "Pmn2_1", "property": "band gap", "method": {"name": "HSE06, without phonons or spin–orbit coupling, but for the values that name the coupling", "program": "dft", "known_error": "We have no test on such magnets, and in our tests on 44 magnetic insulators of 3d metals HSE06 missed the measured gap by 0.7 eV on average."}, "notes": ["Whether the gap is direct is judged in the zone of the magnetic cell, which is twice as large as the crystal's primitive cell and folds its bands.", "That is with the moments along c, and is only an estimate, since a magnet's band edges may be other states in the two methods.", "The remaining notes are on the crystal's structure and ground state.", "r²SCAN can choose the wrong magnetic order, or give one to a crystal that really has none."], "caution": "The crystal's structure or ground state is in some doubt; see the notes after the results.", "structure": {"cell": {"a": 7.852, "b": 7.124, "c": 5.534}, "sites": [["La", "2a", 0, 0.1581, 0], ["La", "4b", 0.2496, 0.3467, 0.4978], ["Ta", "2a", 0, 0.8363, 0.5397], ["N", "2a", 0, 0.111, 0.4773], ["N", "2a", 0, 0.8337, 0.889], ["N", "4b", 0.2124, 0.7029, 0.4637]], "relaxed_in": "r²SCAN", "starting_structure": "a calculated one from the Alexandria database"}, "values": {"band_gap_eV": 0.3, "gap_type": "indirect", "least_direct_gap_eV": 0.51, "band_gap_with_spin_orbit_eV": 0.3}, "ground_state": {"method": "r²SCAN", "program": "dft", "energy_above_hull_meV_per_atom": 46, "band_gap_eV": 0.11, "band_gap_with_spin_orbit_eV": 0.11, "magnetic_order": "antiferromagnetic"}, "notes_on_the_results": {"notes": ["Spin–orbit coupling doesn't change the gap in r²SCAN on this structure, and so is taken not to change HSE06's.", "The coupling changes the ground state's gap by at most a third, and on average narrows its direct gaps by under a third of the least one, so the bands are taken not to be inverted by it.", "The remaining notes are on the crystal's structure and ground state.", "Each spin is spread over several atoms or lies between them. The spin density's absolute value adds up to 1.37 μB per formula unit, and the moments within atomic spheres, without their signs, to 0.20. The state that counts as parallel spins has a net moment of 1.69 μB per formula unit.", "The ground state's band edges weren't searched for again with spin–orbit coupling, so its gap with that may be too wide."]}, "run_times": {"this_property": ["HSE06 single point with band energies, 2 runs (32 atoms, 16 k-points, spin-polarised): 3.5 min (bands at 14 k-points) and 4.9 min (bands at 6 k-points) on 32 vCPUs (Intel Xeon).", "PBEsol+U single point (32 atoms, 4 k-points, spin-polarised): 83 s on 4 vCPUs (Intel Xeon).", "HSE06 single point (32 atoms, 16 k-points, spin-polarised): 13 min on 32 vCPUs (Intel Xeon).", "Together these used 12 vCPU-hours."]}}